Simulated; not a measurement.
{"formula": "Sr2ZnTaO6", "space_group": "P2_1/c", "property": "relaxed structure and formation energy", "method": {"name": "r²SCAN", "program": "dft", "known_error": "On oxides and halides in our tests, it missed measured formation enthalpies by 0.07 eV per atom and volumes by 1% on average. Its competing phases and elements may have used any of our builds. Put on one zero, their energies agreed within 0.13 meV per atom in nine of ten, but about one magnetic run in fifty ended in another state."}, "notes": ["A learned potential took the relaxation's first steps, and DFT finished it. No distortion of lower symmetry was looked for, except any that an order of spins or orbitals brings, so the crystal may be unstable against one.", "The values with spin–orbit coupling rest on a further run, with no atom moved and the spins started along c. All the others leave it out.", "The hull is built from a list of measured and predicted phases of these elements, in the same method. Most of those were relaxed by a learned potential and then loosely by DFT, which in a few left the potential's cell as it was.", "In our tests the cohesive energies of 22 transition metals missed by 0.4 eV per atom on average, and a compound carries its elements' errors in proportion.", "The states at the Fermi level are averaged over about 0.1 eV.", "A label such as O1 counts that element's sites, in the structure's order.", "The formation energy is relative to fcc Sr (ferromagnetic in r²SCAN, unlike the real metal; the moments lower that metal by about 8 meV per Sr atom), hcp Zn, bcc Ta and O₂ molecules.", "Our list of phases has no other structure of this formula, so none was compared.", "r²SCAN can give a metal moments that are too large, or that the real one lacks, and can choose the wrong order."], "caution": "Some of these results are doubtful; see the notes after them.", "values": {"formation_energy_eV_per_atom": -2.732, "energy_above_hull_meV_per_atom": 69, "cohesive_energy_eV_per_atom": 5.74, "band_gap_eV": 0.0, "states_at_fermi_level_per_eV_per_atom": 0.33, "unenhanced_sommerfeld_coefficient_mJ_per_K2_per_mol_of_atoms": 0.77, "density_g_per_cm3": 6.82, "volume_Å3_per_atom": 12.6, "magnetic_order": "ferromagnetic", "kind_of_order_is_decided_in_this_method": true, "net_moment_μB_per_formula_unit": 1.0, "formation_energy_with_spin_orbit_eV_per_atom": -2.732, "band_gap_with_spin_orbit_eV": 0.0, "states_at_fermi_level_with_spin_orbit_per_eV_per_atom": 0.34, "dimensions_of_bonding": 3, "is_polar": false, "nearest_neighbours_Å": {"Ta–O": 1.97, "Zn–O": 2.04, "Sr–O": 2.56}, "neighbours": {"Sr": "12 O at 2.56 to 3.12 Å [SrO₁₂ cuboctahedron]", "Zn": "6 O at 2.04 Å [ZnO₆ octahedron]", "Ta": "6 O at 1.97 Å [TaO₆ octahedron]", "O1": "1 Ta at 1.97 Å, 1 Zn at 2.04 Å (Ta–O–Zn 165°) and 4 Sr at 2.59 to 3.12 Å", "O2": "1 Ta at 1.97 Å, 1 Zn at 2.04 Å (Ta–O–Zn 165°) and 4 Sr at 2.59 to 3.12 Å", "O3": "1 Ta at 1.97 Å, 1 Zn at 2.04 Å (Ta–O–Zn 164°) and 4 Sr at 2.56 to 3.10 Å"}, "shortest_distances_of_other_pairs_Å": {"Sr–Zn": 3.37, "Sr–Ta": 3.38, "Sr–Sr": 3.96, "Zn–Ta": 3.97}, "lowest_mixture_of_other_formulas": [{"formula": "Sr3ZnTa2O9", "space_group": "P-3m1", "share_of_atoms": 0.75, "formation_energy_eV_per_atom": -3.097, "structure_is_from": "the Materials Project"}, {"formula": "SrO2", "space_group": "C2/c", "share_of_atoms": 0.15, "formation_energy_eV_per_atom": -2.097, "structure_is_from": "OQMD"}, {"formula": "ZnO", "space_group": "P6_3mc", "share_of_atoms": 0.1, "formation_energy_eV_per_atom": -1.636, "structure_is_from": "the Materials Project"}], "energy_above_that_mixture_meV_per_atom": 69}, "structure": {"cell": {"a": 5.648, "b": 5.616, "c": 9.748, "beta": 125.39}, "sites": [["Sr", "4e", 0.2468, 0.0138, 0.7493], ["Zn", "2a", 0, 0, 0], ["Ta", "2d", 0.5, 0, 0.5], ["O", "4e", 0.209, 0.2261, 0.4741], ["O", "4e", 0.2486, 0.7339, 0.4738], ["O", "4e", 0.3044, 0.005, 0.2542]], "relaxed_in": "r²SCAN", "before_relaxation": {"source": "a calculated one from the Alexandria database", "space_group": "P2_1/c", "cell": {"a": 5.724, "b": 5.699, "c": 9.872, "beta": 125.41}, "sites": [["Sr", "4e", 0.2451, 0.0191, 0.749], ["Zn", "2a", 0, 0, 0], ["Ta", "2d", 0.5, 0, 0.5], ["O", "4e", 0.2045, 0.2222, 0.4706], ["O", "4e", 0.2484, 0.7329, 0.4694], ["O", "4e", 0.3133, 0.0084, 0.2556]]}}, "notes_on_the_results": {"notes": ["Through its 12 O, Sr shares faces with 6 Sr, 4 Zn and 4 Ta, and corners with 12 Sr. Through its 6 O, Zn shares faces with 8 Sr, and corners with 6 Ta. Through its 6 O, Ta shares faces with 8 Sr, and corners with 6 Zn.", "The SrO₂ in the mixture lies 9 meV per atom below a measured form, which is in space group I4/mmm (COD 1010114).", "The crystal's carriers and moments are those of holes in its anions' p bands. A functional without exact exchange spreads such holes too far, and so can a hybrid on the same symmetric structure. A real crystal would probably trap them, on single anions or in bonds between two, and not be a magnetic metal."]}, "run_times": {"relaxation_and_ground_state": ["The learned potential PET-MAD, first guess at the structure, which DFT may not use (20 atoms): 10 s on 4 vCPUs (AMD EPYC).", "r²SCAN single point (20 atoms, 36 k-points, spin-polarised): 17 s on 4 vCPUs (AMD EPYC).", "r²SCAN single point, 11 runs: from 10 s (20 atoms, 120 k-points, light settings) to 63 s (40 atoms, 60 k-points, spin-polarised, light settings) on 16 vCPUs (AMD EPYC), summing to 3.9 min.", "r²SCAN relaxation, 4 runs (20 atoms): from 16 s (150 k-points, 5 steps) to 23 s (350 k-points, 4 steps) on 16 vCPUs (AMD EPYC), summing to 81 s.", "r²SCAN single point with band energies, 2 runs (20 atoms, 350 k-points, spin-polarised): 41 s (bands at 54 k-points) and 42 s (bands at 266 k-points) on 16 vCPUs (AMD EPYC).", "r²SCAN single point with density of states (20 atoms, 80 k-points, 640-point k-mesh for the density of states, spin-polarised): 20 s on 16 vCPUs (AMD EPYC).", "r²SCAN+SOC single point with density of states (20 atoms, 80 k-points, 640-point k-mesh for the density of states): 1.7 min on 16 vCPUs (AMD EPYC).", "Together these used 2.3 vCPU-hours."]}}